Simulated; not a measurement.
{"series": "A radical breaks one of a surface atom's bonds (the etchant: Cl; the surface: Si(100)-(2×1), with one Cl on each dimer atom; the site: 1; the atom's end groups: Cl; the atom's bonds to the solid: 3; the atom that the radical attacks: the reacting one; the kind of bond: one to the solid)", "what_changes": "the bond", "about": "These values are gathered from the members' own records, and the series may have further members that aren't given here. A pair of members is compared in the methods that have both. The methods disagree on it if two put it in opposite orders, each by more than any stated margin, and it's otherwise too close to tell if one is within that margin. Signs are counted likewise. A percentage is null where the mean size is within the margin. Agreement between methods doesn't show that they're right.", "quantities": [{"quantity": "the adsorption energy, in eV", "methods_and_checks": ["Plane-wave PAW DFT on slabs in the DFT code, with no zero-point terms. A learned potential proposed the structures, r²SCAN+rVV10 converged them, and any other method is a single point on those. For five abstractions of H from silanes and germane by H or Br atoms in the gas, whose measured activation energies are 0.03 to 0.22 eV, r²SCAN+rVV10 and HSE06-D3(BJ) gave no barrier, and CCSD(T) on r²SCAN+rVV10's paths was 67% too low, so all missed our mark. The highest step of one atom's removal didn't predict the measured activation energies of eight whole etches of Si and SiO₂, and missed our mark. Three of those, all by halogens or their atoms, had a stage for which no path to a stable product was found, and the other five were off by 0.8 eV on average (about 80%). RPBE has no dispersion term, so can put a state that dispersion binds, as it does a large adsorbed molecule, far too high. The methods' agreement is therefore also counted without it. A value “on a cluster” is a hybrid's on the slab, corrected to the named method on a cluster that is cut from it, and so isn't independent of that hybrid's."], "members": [{"member": "to *Si (a back bond)", "note": "Its own record lists a doubt.", "r²SCAN+rVV10": -0.26, "CCSD(T) on a cluster": -0.11, "rev-vdW-DF2": -0.4, "ωB97M-V on a cluster": -0.11}, {"member": "to *SiCl (a dimer bond)", "note": "Its own record lists a doubt.", "r²SCAN+rVV10": -0.3, "CCSD(T) on a cluster": -0.07, "HSE06-D3(BJ)": -0.23, "rev-vdW-DF2": -0.41, "RPBE": -0.12, "ωB97M-V on a cluster": -0.14}]}, {"quantity": "the reaction energy, in eV", "methods_and_checks": ["Plane-wave PAW DFT on slabs in the DFT code, with no zero-point terms. A learned potential proposed the structures, r²SCAN+rVV10 converged them, and any other method is a single point on those. For five abstractions of H from silanes and germane by H or Br atoms in the gas, whose measured activation energies are 0.03 to 0.22 eV, r²SCAN+rVV10 and HSE06-D3(BJ) gave no barrier, and CCSD(T) on r²SCAN+rVV10's paths was 67% too low, so all missed our mark. The highest step of one atom's removal didn't predict the measured activation energies of eight whole etches of Si and SiO₂, and missed our mark. Three of those, all by halogens or their atoms, had a stage for which no path to a stable product was found, and the other five were off by 0.8 eV on average (about 80%). RPBE has no dispersion term, so can put a state that dispersion binds, as it does a large adsorbed molecule, far too high. The methods' agreement is therefore also counted without it. A value “on a cluster” is a hybrid's on the slab, corrected to the named method on a cluster that is cut from it, and so isn't independent of that hybrid's."], "members": [{"member": "to *Si (a back bond)", "note": "Its own record lists a doubt.", "r²SCAN+rVV10": -1.44, "CCSD(T) on a cluster": -1.16, "HSE06-D3(BJ)": -1.37, "rev-vdW-DF2": -1.44, "RPBE": -0.69, "ωB97M-V on a cluster": -1.34}, {"member": "to *SiCl (a dimer bond)", "note": "Its own record lists a doubt.", "r²SCAN+rVV10": -1.6, "CCSD(T) on a cluster": -1.4, "HSE06-D3(BJ)": -1.6, "rev-vdW-DF2": -1.57, "RPBE": -0.74, "ωB97M-V on a cluster": -1.57}], "agreement": {"margin": 0.03, "all methods but CCSD(T) on a cluster and RPBE and ωB97M-V on a cluster": {"on_each_member's_sign": {"agree": 2, "disagree": 0}, "on_each_pair's_order": {"agree": 1, "disagree": 0}}, "all methods": {"on_each_member's_sign": {"agree": 2, "disagree": 0}, "on_each_pair's_order": {"agree": 1, "disagree": 0}}, "HSE06-D3(BJ) against r²SCAN+rVV10": {"on_each_member's_sign": {"agree": 2, "disagree": 0}, "on_each_pair's_order": {"agree": 1, "disagree": 0}, "mean_difference": 0.035, "mean_absolute_difference_as_percent_of_the_mean_size": 2.3, "mean_absolute_difference_in_changes_between_members_as_percent_of_their_mean_size": 43.7}, "rev-vdW-DF2 against r²SCAN+rVV10": {"on_each_member's_sign": {"agree": 2, "disagree": 0}, "on_each_pair's_order": {"agree": 1, "disagree": 0}, "mean_difference": 0.015, "mean_absolute_difference_as_percent_of_the_mean_size": 1.0, "mean_absolute_difference_in_changes_between_members_as_percent_of_their_mean_size": 18.8}, "CCSD(T) on a cluster against r²SCAN+rVV10": {"on_each_member's_sign": {"agree": 2, "disagree": 0}, "on_each_pair's_order": {"agree": 1, "disagree": 0}, "mean_difference": 0.24, "mean_absolute_difference_as_percent_of_the_mean_size": 15.8, "mean_absolute_difference_in_changes_between_members_as_percent_of_their_mean_size": 50.0}, "RPBE against r²SCAN+rVV10": {"on_each_member's_sign": {"agree": 2, "disagree": 0}, "on_each_pair's_order": {"agree": 1, "disagree": 0}, "mean_difference": 0.805, "mean_absolute_difference_as_percent_of_the_mean_size": 53.0, "mean_absolute_difference_in_changes_between_members_as_percent_of_their_mean_size": 68.8}, "ωB97M-V on a cluster against r²SCAN+rVV10": {"on_each_member's_sign": {"agree": 2, "disagree": 0}, "on_each_pair's_order": {"agree": 1, "disagree": 0}, "mean_difference": 0.065, "mean_absolute_difference_as_percent_of_the_mean_size": 4.3, "mean_absolute_difference_in_changes_between_members_as_percent_of_their_mean_size": 43.7}}}]}